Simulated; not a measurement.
{"formula": "Mg3CrBr8", "space_group": "C2/m", "property": "magnetic ground state among collinear orders", "method": {"name": "r²SCAN+U+rVV10 (U = 1 eV on Cr)", "program": "dft", "known_error": "On oxides and halides with a U in our tests, it told rightly whether a magnet has a net moment or is an antiferromagnet in 158 of 184, missed measured ordered moments by 0.3 μB on average, and gave an order to 10 of 11 that really have none. Its competing phases and elements may have used any of our builds. Put on one zero, their energies agreed within 0.13 meV per atom in nine of ten, but about one magnetic run in fifty ended in another state."}, "notes": ["The moments are spins alone, and a site's is that within a sphere whose radius is about 0.4 of its atom's shortest bond.", "In our tests on five chlorides and bromides, the gap in r²SCAN with a U was up to 1.5 eV too narrow."], "caution": "Some of these results are doubtful; see the notes after them.", "values": {"magnetic_order": "antiferromagnetic", "kind_of_order_is_decided_in_this_method": false, "net_moment_μB_per_formula_unit": 0.0, "site_moments_μB": {"Cr": [3.57, -3.57]}, "list_of_orders": [{"order": "the ground state's order (spins opposed in half of the Cr–Cr pairs at 7.62 Å and half at 7.64 Å)", "energy_meV_per_magnetic_atom": -0.3}, {"order": "parallel spins", "energy_meV_per_magnetic_atom": 0}, {"order": "spins opposed in none of the Cr–Cr pairs at 7.62 Å and all at 7.64 Å", "energy_meV_per_magnetic_atom": 0.3}, {"order": "spins opposed in all of the Cr–Cr pairs at 7.62 Å and none at 7.64 Å", "energy_meV_per_magnetic_atom": 0.9}]}, "structure": {"cell": {"a": 13.134, "b": 7.727, "c": 7.71, "beta": 125.71}, "sites": [["Mg", "2a", 0, 0, 0], ["Mg", "4e", 0.25, 0.25, 0], ["Cr", "2b", 0, 0.5, 0], ["Br", "4i", 0.2499, 0, 0.2395], ["Br", "4i", 0.2606, 0, 0.7653], ["Br", "8j", 0.0028, 0.2445, 0.7582]], "relaxed_in": "r²SCAN+U+rVV10 (U = 1 eV on Cr)", "starting_structure": "a calculated one from the Alexandria database"}, "ground_state": {"method": "r²SCAN+U+rVV10", "program": "dft", "energy_above_hull_meV_per_atom": 10}, "notes_on_the_results": {"notes": ["By their coarse meshes of k-points, the list's energies can be several meV off.", "The magnetic order is undecided, since the lowest states are too close to rank with confidence. One of them has a net moment of 4.0 μB per formula unit, and the values are for another. Spins are opposed in half of the Cr–Cr pairs at 7.62 Å and in half at 7.64 Å. The spins form alternating (1 1 −1) layers, 5.5 Å apart. With its spins parallel, the net moment is 4.00 μB per formula unit, which counts the spin outside the spheres too.", "This is the lowest state found from nine collinear starts. The list's distances and energies, per Cr, are from rougher runs with fewer k-points, on the structure relaxed from parallel spins. With the full k-points, and relaxed only where that promised a gain, this state lies 0.3 meV per Cr below parallel spins. Relaxing this order promised next to no gain, so its structure is the one to which the parallel start relaxed. The gap depends on the order: in r²SCAN+U+rVV10 and on the same k-points, another state, with a net moment of 4.0 μB per formula unit, has a gap that is 0.42 eV narrower. The list leaves out further states, from +1.9 up.", "The electrons with a U may settle in several states, and this is the lowest that a search found in this cell."]}}